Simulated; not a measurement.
{"formula": "GdPt", "space_group": "Pnma", "property": "relaxed structure and ground state", "method": {"name": "r²SCAN+D4", "program": "dft", "in_general": "The crystal is relaxed with density functional theory in a plane-wave PAW code, using r²SCAN+D4, with spin. That is r²SCAN, a meta-GGA functional, with the D4 correction for dispersion forces. DFT starts from a learned potential's guess (PET-MAD or PET-OMat) where that lies near the starting structure, and from the starting structure too where the guess goes far. A few collinear magnetic orders are tried wherever a moment survives, and the relaxation keeps the starting symmetry unless such an order lowers it. All this is at 0 K, for perfectly ordered crystals, without zero-point energy, spin–orbit coupling or a Hubbard U. D4 adds an attraction between pairs of atoms, whose strength goes by their elements, their numbers of neighbours and their estimated charges, and a term for triples. For many elements the pairs' strength can change abruptly with the number of neighbours, which put steps of up to 40 meV per atom in the energies of their measured crystals as we scaled the cells. Such steps turned up with Be, Na, Mg, K, Ca, Cr, Mn, Fe, Co, Ni, Rb, Sr, Tc, Ru, Pd, In, Sn, Cs, Ba, Eu, Re, Os, Tl and Pb, though seldom with some of them. Smaller ones, of up to about 7 meV per atom, also turned up with some of the other elements, most often Mo and W."}, "caution": "Some of these results are doubtful; see the notes after them.", "values": {"volume_Å3_per_atom": 22.38, "density_g_per_cm3": 13.07, "formation_energy_eV_per_atom": -1.27, "band_gap_eV": 0.0, "magnetic_order": "ferromagnetic", "net_spin_moment_μB_per_formula_unit": 7.29, "largest_atomic_spin_moment_μB": 7.08}, "structure": {"cell": {"a": 7.139, "b": 4.483, "c": 5.595}, "sites": [["Gd", "4c", 0.1825, 0.25, 0.1411], ["Pt", "4c", 0.044, 0.25, 0.6553]], "relaxed_in": "r²SCAN+D4", "starting_structure": "a measured one from the Crystallography Open Database", "before_relaxation": {"space_group": "Pnma", "cell": {"a": 7.164, "b": 4.458, "c": 5.574}, "sites": [["Gd", "4c", 0.185, 0.25, 0.144], ["Pt", "4c", 0.04, 0.25, 0.653]]}}, "measured": ["Measured at an unlisted temperature: a = 7.164 Å, b = 4.458 Å and c = 5.574 Å (Acta Crystallographica 14, 946, 1961; COD 2310168). The relaxed volume is 0.6% larger. In the measured cell, the relaxed fractional coordinates put every atom within 0.04 Å of its measured place."], "notes_on_the_results": {"notes": ["Relaxed GdPt: space group Pnma, 8 atoms in the primitive cell, 22.38 Å³ per atom, 13.07 g/cm³", "Neighbours: Gd has 7 Pt at 2.89 to 3.07 Å and 8 Gd (4 at 3.71, 2 at 3.77 and 2 at 3.78 Å). Pt has 7 Gd at 2.89 to 3.07 Å and 2 Pt at 2.91 Å.", "Formation energy: −1.270 eV per atom, from ferromagnetic hcp Gd (space group P6_3/mmc) and fcc Pt (space group Fm-3m).", "Magnetism: undecided, since the lowest states are too close to rank with confidence. One has opposed spins and no net moment, and the results here are for another, which is ferromagnetic, with a net moment of 7.29 μB per formula unit (μ₀M = 1.897 T). The moments within atomic spheres, whose radii are about 0.4 of each atom's shortest bond and so grow with it, are Gd 7.08, Pt −0.05 μB.", "This is the lowest state found from 13 collinear starts. On the structure relaxed from parallel spins, rougher runs with fewer k-points give the states these energies in meV per Gd, by the share of Gd–Gd pairs that are opposed: parallel, 0; all at 3.71 Å, half at 3.78 Å and none at 5.29 Å, +3.6; all at 3.71 Å, half at 3.78 Å and all at 5.29 Å, +4.1; half at 3.71 Å, half at 3.78 Å and half at 5.29 Å, +4.4. With each relaxed and with the full k-points, the best other state lies 3.5 meV per Gd higher. The list leaves out further states, from +4.5 up.", "Band gap (r²SCAN+D4): none, so it is a metal. The density of states at the Fermi level, averaged over about 0.1 eV, is 0.53 per eV per atom. Its spin polarisation is 9%, in favour of the majority spin."]}, "run_times": {"this_calculation": ["r²SCAN+D4 single point, 7 runs (8 atoms, spin-polarised): from 12 s (48 k-points) to 27 s (180 k-points, light settings) on 4 vCPUs (AMD EPYC), summing to 2.2 min.", "r²SCAN+D4 single point, 11 runs (spin-polarised): from 9 s (8 atoms, 480 k-points) to 44 s (16 atoms, 90 k-points, light settings) on 16 vCPUs, summing to 3.5 min.", "r²SCAN+D4 relaxation, 3 runs (8 atoms, spin-polarised): from 12 s (200 k-points, 5 steps) to 47 s (480 k-points, 4 steps) on 16 vCPUs, summing to 79 s.", "r²SCAN+D4 single point with band energies (8 atoms, 480 k-points, bands at 230 k-points, spin-polarised): 17 s on 16 vCPUs (AMD EPYC).", "Together these used 90 vCPU-minutes."]}}